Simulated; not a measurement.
{"reaction": "BMe2(OEt) → BMe2(OH) + C2H4", "what": "Loss of an alkene from OEt in ethoxydimethylborane, in the gas", "ligands": {"Me": "methyl", "OEt": "ethoxo", "OH": "hydroxo"}, "about": "Each species is calculated as one uncharged molecule in vacuum, in its lowest form found, whatever its form in a real solid, liquid or vapour. Molecules are chosen to fill series, and some have never been made.", "series": ["Loss of an alkene from OEt in MMe2(OEt), in the gas", "Loss of an alkene from X in BMe2X, in the gas", "Loss of an alkene from OEt in B(OEt)Z2, in the gas"], "method": {"program": "The DFT code, in Gaussian basis sets, with all electrons and scalar relativity (X2C).", "structures": "Shapes, conformers and spins were searched with the learned potential OrbMol-v2. The lowest few of each spin were then relaxed in PBE0-D3(BJ), which also gave the harmonic vibrations. That used x2c-TZVPPall on C and H, and the energies' basis on other atoms.", "energies": "Single points on those structures, each with a search for lower electronic states, in x2c-TZVPPall (quadruple zeta from K on) with added diffuse functions, and with no counterpoise correction. Open shells are unrestricted, and so is a singlet where that lowers it. Each species has the spin that is lowest in ωB97M-V, which is the main method. ωB97M(2) is a double hybrid.", "CCSD(T)": "On restricted Hartree–Fock orbitals, in x2c-TZVPPall, plus MP2's change on going to x2c-QZVPPall with added diffuse functions. Hf to Hg instead have cc-pwCVTZ-PP and cc-pwCVQZ-PP, with core potentials. The valence is correlated, with any shells just under it, and the rest is frozen. It isn't extrapolated to a complete basis.", "thermal_terms": "An ideal gas at 1 bar, of rigid rotors with PBE0-D3(BJ)'s unscaled harmonic vibrations. The entropy of modes under about 100 cm⁻¹ is damped by Grimme's formula. Only one conformer counts, so entropies and free energies of floppy molecules are rough. All the methods share these terms, and the spin–orbit shift.", "charges_and_bond_orders": "Intrinsic charges and spin populations come from the DFT code's own form of intrinsic atomic orbitals, and bond orders are Wiberg–Mayer indices in similar orbitals.", "spin_orbit_coupling": "Only degenerate radicals' first-order lowering is counted, from their PBE0 orbitals, or for a free atom from the DFT code's built-in PBE atom."}, "check_against_measurements": "This kind of step is unchecked, as the check had no such case. On 16 measured enthalpies of reductive elimination (of H2, CH4, SiH4 or a halogen, mostly from groups 13 and 14), ωB97M-V is off by a mean of 11 kJ/mol (3.7%), and passes the marks that were set beforehand.", "check_of_the_search": "Of 139 random reactions that were searched again, with 2.5 times the effort and other random starts, 0 of 263 species and 2 of 32 saddles came out over 4 kJ/mol lower. The largest fall in a barrier was 41 kJ/mol (13%). The reaction enthalpies moved by a mean of 0.1 kJ/mol (0.04%). That leaves out 1 whose repeat hadn't ended.", "products_less_reactants": {"enthalpy_at_298_K_kJ_per_mol": {"ωB97M-V": 58.6, "PBE0-D3(BJ)": 69.7, "r²SCAN-D4": 64.3, "ωB97M(2)": 60.0, "CCSD(T)": 53.9}, "agreement": "The 5 values agree on its sign. They span 16 kJ/mol, or 27% of ωB97M-V's.", "its_parts_kJ_per_mol": {"ωB97M-V electronic energy": 69.0, "spin–orbit shift": 0.0, "PBE0-D3(BJ) zero-point energy": -13.5, "heating to 298 K": 3.1}, "PBE0-D3(BJ)_entropy_at_298_K_J_per_mol_K": 156, "ωB97M-V_Gibbs_energy_at_1_bar_kJ_per_mol": {"298 K": 12, "500 K": -20, "700 K": -52}, "D3(BJ)_dispersion's_part_of_PBE0's_value_kJ_per_mol": 7.2}, "barrier": {"path": "One step, in the reactant's spin, in which a hydrogen moves from the alkyl group's second carbon to the ligand's donor atom, whose bond to that group breaks. No other mechanism was searched, and one may be faster.", "search": "It's the lowest found in 24 tries with the learned potential OrbMol-v2, refined in PBE0-D3(BJ). Only the potential's own saddle, which lies close by, was followed downhill to both sides.", "check_against_measurements": "This kind of step is unchecked, as the check had no such case. A check on 9 measured activation energies (of β-hydride elimination from alkyls of B, Al and Ga, and of the decay of SiH4, Si2H6 and GeH4) missed its marks, as only 5 gave a saddle in PBE0. With ωB97M-V added for such saddles, 9 of the same cases give one, and ωB97M-V is off by a mean of 10 kJ/mol (6.3%), and most on Si2H6, whose saddle lies under its products. Its changes between like molecules are 83% off, and too few are clear for a verdict.", "from_the_separate_reactants_to_the_saddle_without_tunnelling": {"enthalpy_at_298_K_kJ_per_mol": {"ωB97M-V": 267.9, "PBE0-D3(BJ)": 262.3, "r²SCAN-D4": 244.9, "ωB97M(2)": 269.8, "CCSD(T)": 271.1}, "agreement": "The 5 values agree on its sign. They span 26 kJ/mol, or 10% of ωB97M-V's.", "its_parts_kJ_per_mol": {"ωB97M-V electronic energy": 289.7, "spin–orbit shift": 0.0, "PBE0-D3(BJ) zero-point energy": -22.8, "heating to 298 K": 1.0}, "PBE0-D3(BJ)_entropy_at_298_K_J_per_mol_K": 8, "ωB97M-V_Gibbs_energy_at_1_bar_kJ_per_mol": {"298 K": 265, "500 K": 264, "700 K": 263}, "D3(BJ)_dispersion's_part_of_PBE0's_value_kJ_per_mol": 0.5}, "saddle_in_PBE0-D3(BJ)": {"imaginary_wavenumber_cm⁻¹": 1671, "breaking": [{"bond": "C–H", "length_Å": 1.334, "order": 0.44}, {"bond": "O–C", "length_Å": 2.007, "order": 0.41}], "forming": [{"bond": "O–H", "length_Å": 1.321, "order": 0.35}], "moving_hydrogen's_intrinsic_charge_e": 0.33, "centre's_intrinsic_charge_e": 0.47, "atoms_Å": "B 0.000 0.000 0.000; C 1.066 -1.168 0.041; H 2.040 -0.882 -0.359; H 0.697 -2.011 -0.555; H 1.203 -1.557 1.054; C -1.356 -0.121 0.804; H -1.149 -0.017 1.875; H -2.089 0.639 0.532; H -1.809 -1.109 0.682; C 0.551 3.165 -1.972; C 1.494 2.137 -1.911; O 0.246 1.104 -0.726; H 0.730 4.066 -1.397; H -0.088 2.297 -1.185; H -0.030 3.281 -2.879; H 1.554 1.377 -2.678; H 2.310 2.158 -1.202"}}, "rates": {"method": "Transition-state theory for this one path, with no tunnelling or recrossing. It's capped where the step or its reverse would outrun the collisions of hard spheres 5 Å across. It's the forward rate alone, in the high-pressure limit, so a small molecule at a reactor's pressure can be far slower, and a surface far faster. The rates aren't checked against measurements, and an error of 10 kJ/mol changes one 8-fold at 300 °C. The methods share their entropies, whose error can be tenfold too, and isn't in the spread.", "200 °C": {"log10_of_the_rate_per_s": {"ωB97M-V": -16.2, "PBE0-D3(BJ)": -15.6, "r²SCAN-D4": -13.7, "ωB97M(2)": -16.4, "CCSD(T)": -16.6}, "spread_across_methods_in_powers_of_ten": 2.9, "in_ωB97M-V": {"set_by": "the saddle", "ΔH_kJ_per_mol": 269, "log10_of_the_prefactor_of_exp(−ΔH/RT)_per_s": 13.5}}, "300 °C": {"log10_of_the_rate_per_s": {"ωB97M-V": -11.0, "PBE0-D3(BJ)": -10.5, "r²SCAN-D4": -8.9, "ωB97M(2)": -11.2, "CCSD(T)": -11.3}, "spread_across_methods_in_powers_of_ten": 2.4, "in_ωB97M-V": {"set_by": "the saddle", "ΔH_kJ_per_mol": 269, "log10_of_the_prefactor_of_exp(−ΔH/RT)_per_s": 13.6}}, "400 °C": {"log10_of_the_rate_per_s": {"ωB97M-V": -7.3, "PBE0-D3(BJ)": -6.9, "r²SCAN-D4": -5.5, "ωB97M(2)": -7.4, "CCSD(T)": -7.5}, "spread_across_methods_in_powers_of_ten": 2.0, "in_ωB97M-V": {"set_by": "the saddle", "ΔH_kJ_per_mol": 270, "log10_of_the_prefactor_of_exp(−ΔH/RT)_per_s": 13.6}}}, "species": [{"species": "BMe2(OEt)", "name": "ethoxydimethylborane", "formula": "C4H11BO", "spin": "singlet", "starts_relaxed": {"by the learned potential": 32, "by DFT, until clearly higher": 2}, "in_PBE0-D3(BJ)": {"bonds_to_the_centre": [{"ligand": "Me", "count": 2, "distances_Å": {"B–C": 1.576}, "bond_order": 1.0, "relaxed_force_constant_N_per_m": 359, "ligand's_intrinsic_charge_e": -0.16}, {"ligand": "OEt", "count": 1, "distances_Å": {"B–O": 1.361}, "bond_order": 1.2, "relaxed_force_constant_N_per_m": 618, "ligand's_intrinsic_charge_e": -0.17}], "angles_degrees": {"C–B–C": [123], "C–B–O": [116, 121]}, "centre's_charge_e": {"intrinsic": 0.49, "Bader": 2.12}, "dipole_moment_D": 1.32, "highest_filled_level_eV": -8.06, "orbital_gap_eV": 7.84, "zero_point_energy_kJ_per_mol": 390.0, "entropy_at_298_K_J_per_mol_K": 375, "strongest_harmonic_infrared_bands_[cm⁻¹,km/mol]": [[1181, 74], [1340, 164], [1373, 359], [1396, 84], [3137, 91]], "atoms_Å": "B 0.000 0.000 0.000; C 1.153 -1.045 -0.250; H 2.137 -0.603 -0.058; H 1.173 -1.365 -1.298; H 1.060 -1.937 0.369; C -1.160 -0.254 1.025; H -0.750 -0.413 2.028; H -1.881 0.562 1.071; H -1.692 -1.178 0.779; C 0.594 2.891 -2.209; C 0.946 1.545 -1.628; O -0.036 1.181 -0.674; H 0.556 3.649 -1.425; H -0.381 2.856 -2.697; H 1.340 3.193 -2.947; H 0.995 0.788 -2.417; H 1.930 1.580 -1.149"}}, {"species": "BMe2(OH)", "name": "hydroxydimethylborane", "formula": "C2H7BO", "spin": "singlet", "starts_relaxed": {"by the learned potential": 24, "by DFT, until clearly higher": 1}, "in_PBE0-D3(BJ)": {"bonds_to_the_centre": [{"ligand": "Me", "count": 2, "distances_Å": {"B–C": 1.569}, "bond_order": 1.0, "relaxed_force_constant_N_per_m": 374, "ligand's_intrinsic_charge_e": -0.15}, {"ligand": "OH", "count": 1, "distances_Å": {"B–O": 1.365}, "bond_order": 1.22, "relaxed_force_constant_N_per_m": 620, "ligand's_intrinsic_charge_e": -0.19}], "angles_degrees": {"C–B–C": [122], "C–B–O": [117, 121]}, "centre's_charge_e": {"intrinsic": 0.5, "Bader": 2.13}, "dipole_moment_D": 1.38, "highest_filled_level_eV": -8.43, "orbital_gap_eV": 8.13, "zero_point_energy_kJ_per_mol": 242.4, "entropy_at_298_K_J_per_mol_K": 312, "strongest_harmonic_infrared_bands_[cm⁻¹,km/mol]": [[612, 69], [994, 97], [1235, 78], [1356, 221], [1367, 208]], "atoms_Å": "B 0.000 0.000 0.000; C 0.692 -0.928 -1.059; H 0.005 -1.689 -1.439; H 1.509 -1.479 -0.580; H 1.110 -0.375 -1.900; C -0.888 -0.577 1.166; H -1.169 0.155 1.928; H -1.814 -0.988 0.748; H -0.393 -1.415 1.666; O 0.201 1.343 -0.131; H -0.232 1.853 0.555"}}, {"species": "C2H4", "name": "ethylene", "formula": "C2H4", "smiles": "C=C", "spin": "singlet"}], "run_times": ["search over shapes, conformers and spins, with the learned potential OrbMol-v2, 3 runs (6 to 17 atoms): 14 to 146 s each on 4 vCPUs (AMD EPYC).", "PBE0-D3(BJ) relaxations and vibrations, in the DFT code (17 atoms): 32 s on 8 vCPUs (AMD EPYC).", "single points in four functionals, with PBE0's charges and bond orders, in the DFT code, 2 runs (17 atoms): 38 to 57 s each on 8 vCPUs (AMD EPYC).", "PBE0-D3(BJ) relaxations and vibrations, in the DFT code, 2 runs (6 to 11 atoms): 10 to 60 s each on 4 vCPUs (AMD EPYC).", "single points in four functionals, with PBE0's charges and bond orders, in the DFT code, 2 runs (6 to 11 atoms): 17 to 47 s each on 4 vCPUs (AMD EPYC).", "CCSD(T) in a triple-zeta basis, and MP2 in a quadruple-zeta one, in the DFT code, 2 runs (17 atoms): 91 to 101 s each on 16 vCPUs (AMD EPYC).", "CCSD(T) in a triple-zeta basis, and MP2 in a quadruple-zeta one, in the DFT code (11 atoms): 28 s on 8 vCPUs (AMD EPYC).", "CCSD(T) in a triple-zeta basis, and MP2 in a quadruple-zeta one, in the DFT code (6 atoms): 5 s on 4 vCPUs (AMD EPYC).", "search for the saddle point, with the learned potential OrbMol-v2 (17 atoms): 230 s on 4 vCPUs (AMD EPYC).", "PBE0-D3(BJ) saddle search and vibrations, in the DFT code (17 atoms): 56 s on 8 vCPUs (AMD EPYC)."]}